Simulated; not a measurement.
{"formula": "RbAcSnS3", "space_group": "P2_1/m", "property": "electric field gradients and quadrupole couplings", "method": {"name": "r²SCAN+rVV10", "program": "dft", "known_error": "In our tests on 74 crystals, 83 quadrupole couplings of various elements lay typically 10% from the measured ones, and within 25% four times in five, though small ones can be far off."}, "notes": ["The gradients are for atoms at rest. Vzz is the tensor's principal value of largest size. A coupling is the size of eQVzz/h, for the isotope's tabulated quadrupole moment Q (Stone, IAEA, INDC(NDS)-0833, 2021). A site's number counts its element's sites in the structure's order.", "Spin–orbit coupling is left out, which can move the gradients at and beside Sn. In our tests it moved some heavy elements' by next to nothing, and Bi's in Bi₂Se₃ by over half.", "We haven't compared a gradient at Ac with measurement, so the known error doesn't cover it.", "The remaining notes are on the crystal's structure and ground state.", "The gap in r²SCAN+rVV10 is typically 20 to 30% too narrow, by our tests."], "caution": "The crystal's structure or ground state is in some doubt; see the notes after the results.", "values": {"sites": {"Rb": {"Vzz_1e21_V_per_m2": -3.3, "asymmetry": 0.27, "Vzz_axis": "along a", "isotope": "87Rb", "quadrupole_coupling_size_MHz": 10.7, "highest_NQR_line_MHz": 5.39}, "Ac": {"Vzz_1e21_V_per_m2": 20.1, "asymmetry": 0.8}, "Sn": {"Vzz_1e21_V_per_m2": -13.9, "asymmetry": 0.07}, "S1": {"Vzz_1e21_V_per_m2": 10.3, "asymmetry": 0.15, "isotope": "33S", "quadrupole_coupling_size_MHz": 17.3, "highest_NQR_line_MHz": 8.7}, "S2": {"Vzz_1e21_V_per_m2": 1.03, "asymmetry": 0.39, "isotope": "33S", "quadrupole_coupling_size_MHz": 1.73, "highest_NQR_line_MHz": 0.888}, "S3": {"Vzz_1e21_V_per_m2": 9.09, "asymmetry": 0.75, "isotope": "33S", "quadrupole_coupling_size_MHz": 15.2, "highest_NQR_line_MHz": 8.31}}}, "structure": {"cell": {"a": 8.462, "b": 4.241, "c": 11.584, "beta": 103.88}, "sites": [["Rb", "2e", 0.2543, 0.25, 0.2817], ["Ac", "2e", 0.6661, 0.25, 0.1459], ["Sn", "2e", 0.1415, 0.25, 0.565], ["S", "2e", 0.079, 0.25, 0.7667], ["S", "2e", 0.5832, 0.25, 0.8842], ["S", "2e", 0.6622, 0.25, 0.4053]], "relaxed_in": "r²SCAN+rVV10", "starting_structure": "a calculated one from the Alexandria database"}, "ground_state": {"method": "r²SCAN+rVV10", "program": "dft", "energy_above_hull_meV_per_atom": 65, "magnetic_order": "none"}, "notes_on_the_results": {"notes": ["The remaining notes are on the crystal's structure and ground state.", "The crystal's strongest bonds, judged by their lengths, formed layers before its relaxation, and now form a three-dimensional network."]}, "run_times": {"this_property": ["r²SCAN+rVV10 single point with electric field gradients (12 atoms, 100 k-points): 22 s on 16 vCPUs (Intel Xeon)."]}}